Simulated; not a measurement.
{"formula": "Nb3V3Pt2", "space_group": "R32", "property": "orbital make-up of the electronic states", "method": {"name": "r²SCAN, with Löwdin's projections of the states", "program": "our DFT code", "known_error": "In our tests on 61 crystals, our DFT code and VASP agreed within 0.05 eV on a centre and 1 point on a share nine times in ten, but another choice of orbitals often changes a share by 10 to 60% of itself, and typically moves a centre by 0.1 eV, or by 0.3 for an early metal's d and 0.7 for a metal's p."}, "notes": ["Our DFT code projects the states on free atoms' orbitals, made orthogonal by Löwdin's method, and our own script averages over energy, so counts and shares are approximate.", "A shell's centre is the mean energy of the middle 80% of its filled states, over all its element's atoms, and its marks are the means around their 10% and 90% points. Its count includes its share of the bonds, so a formally empty shell has one too.", "Energies are from the Fermi level, and states are counted down to −12 eV, or −17 for Nb 4d and V 3d. A shell may have gaps between its marks, so its centre is a mean and needn't be a level. Weight in a distant band can pull a mark far out, and the centre too.", "Densities of states are of both spins, and are converged to about 5%, except beside narrow peaks and in dips. Those at the Fermi level are averaged over about 0.1 eV, so beside a steep edge they take in its tail.", "The rest of the states lies in shells that aren't named, such as most elements' outer s, or in no orbital, as between the atoms. Most metals' empty p shells aren't projected on, so their neighbours' counts and shares take in part of that weight.", "These states are calculated without spin–orbit coupling, which would split Pt 5d.", "The remaining notes are on the crystal's structure and ground state.", "A non-collinear magnetic order, of which none was calculated, may be lower.", "r²SCAN can give a metal moments that are too large, or that the real one lacks, and can choose the wrong order."], "structure": {"cell": {"a": 7.058, "c": 8.715}, "sites": [["Nb", "9d", 0.2569, 0, 0], ["V", "9e", 0.7583, 0, 0.5], ["Pt", "6c", 0, 0, 0.2488]], "relaxed_in": "r²SCAN", "starting_structure": "a calculated one from the Open Quantum Materials Database"}, "values": {"filled_shells": {"Nb 4d": {"electrons_per_atom": 4.3, "centre_eV": -2.5, "lower_mark_eV": -5.3, "upper_mark_eV": -0.7}, "V 3d": {"electrons_per_atom": 3.9, "centre_eV": -1.65, "lower_mark_eV": -4.4, "upper_mark_eV": -0.3}, "Pt 5d": {"electrons_per_atom": 8.7, "centre_eV": -4.58, "lower_mark_eV": -5.3, "upper_mark_eV": -2.5}}, "states_at_the_fermi_level_per_eV_per_atom": 0.89, "mean_states_per_eV_per_atom_in_ranges_from_the_fermi_level": {"−1.5 to 0 eV": 1.0, "−0.3 to 0 eV": 0.77, "0 to 0.3 eV": 1.16, "0 to 1.5 eV": 0.95}, "shares_at_the_fermi_level_percent": {"V 3d": 56, "Nb 4d": 27, "Pt 5d": 10, "the rest": 8}, "states_at_the_fermi_level_per_eV_per_atom_of_its_element": {"Nb 4d": 0.63, "V 3d": 1.33, "Pt 5d": 0.34}}, "ground_state": {"method": "r²SCAN", "program": "our DFT code", "energy_above_hull_meV_per_atom": 29, "magnetic_order": "ferrimagnetic"}, "notes_on_the_results": {"notes": ["Within 1.5 eV of the Fermi level the density of states, per eV and atom and averaged over about 0.1 eV, is highest (1.40) at the lower end of that range. Within 1.5 eV of the Fermi level it is lowest (0.58) at +1.20 eV."]}, "run_times": {"this_property": ["Our DFT code, r²SCAN single point with density of states (8 atoms, 7×7×7 k-mesh, 13×13×13 k-mesh for the density of states, spin-polarised): 2.2 min on 16 vCPUs (AMD EPYC)."]}}